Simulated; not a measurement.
{"formula": "Ti3Pd2Pt3", "space_group": "Immm", "property": "electric field gradients and quadrupole couplings", "method": {"name": "r²SCAN", "program": "our DFT code", "known_error": "These runs use's own PAW data, which differ from the ground state's."}, "notes": ["The gradients are for atoms at rest. Vzz is the tensor's principal value of largest size. A coupling is the size of eQVzz/h, for the isotope's tabulated quadrupole moment Q (Stone, IAEA, INDC(NDS)-0833, 2021). A site's number counts its element's sites in the structure's order.", "Spin–orbit coupling is left out, which can move the gradients at and beside Pt. In our tests it moved some heavy elements' by next to nothing, and Bi's in Bi₂Se₃ by over half."], "caution": "Some of these results are doubtful; see the notes after them.", "structure": {"cell": {"a": 3.548, "b": 4.094, "c": 16.918}, "sites": [["Ti", "2a", 0, 0, 0], ["Ti", "4j", 0.5, 0, 0.3612], ["Pd", "4i", 0, 0, 0.2476], ["Pt", "2c", 0.5, 0.5, 0], ["Pt", "4j", 0.5, 0, 0.1144]], "relaxed_in": "r²SCAN", "starting_structure": "a calculated one from the Alexandria database"}, "values": {"sites": {"Ti1": {"Vzz_1e21_V_per_m2": 2.48, "asymmetry": 0.93, "isotope": "49Ti", "quadrupole_coupling_size_MHz": 14.8, "highest_NQR_line_MHz": 2.87}, "Ti2": {"Vzz_1e21_V_per_m2": 0.16, "asymmetry": 0.63, "isotope": "49Ti", "quadrupole_coupling_size_MHz": 0.947, "highest_NQR_line_MHz": 0.195}, "Pd": {"Vzz_1e21_V_per_m2": 4.23, "asymmetry": 0.54, "isotope": "105Pd", "quadrupole_coupling_size_MHz": 67.4, "highest_NQR_line_MHz": 19.2}, "Pt1": {"Vzz_1e21_V_per_m2": 6.96, "asymmetry": 0.63, "Vzz_axis": "along a"}, "Pt2": {"Vzz_1e21_V_per_m2": 20.1, "asymmetry": 0.03, "Vzz_axis": "along a"}}}, "ground_state": {"method": "r²SCAN", "program": "our DFT code", "energy_above_hull_meV_per_atom": 30, "magnetic_order": "none"}, "notes_on_the_results": {"notes": ["By Löwdin's projections in our DFT code, Pt1's d orbitals hold 8.91 electrons, and dxy + dx²−y² − (dxz + dyz)/2 − dz² is −0.10, with z along the axis of Vzz; Pt2's d orbitals hold 8.95 electrons, and dxy + dx²−y² − (dxz + dyz)/2 − dz² is +0.03, with z along the axis of Vzz. These counts move charge from anions to cations, so they compare only between sites with like neighbours, and to about 0.03 electron. A positive imbalance makes Vzz more positive, but uneven p orbitals, which aren't counted, often outweigh it.", "The gradient at Pd, Pt1 and Pt2 is what is left of large parts that cancel. In our repeats of gradients over 0.3 × 10²¹ V/m² that passed our other checks, our DFT code's and VASP's sizes differed by over a quarter at 3 of 36 sites of Pd.", "At Ti1, Ti2 and Pd, a coarser mesh of k-points may change the gradient by up to a quarter, or by 0.04 × 10²¹ V/m² where it is small.", "We haven't compared a gradient at Pt1 and Pt2 with measurement, so the known error doesn't cover it.", "Where the asymmetry is near 1, Vzz's sign and axis say little."]}, "run_times": {"this_property": ["Our DFT code, r²SCAN single point with electric field gradients (8 atoms, 3,456 k-points): 2.3 min on 4 vCPUs (Intel Xeon).", "Our DFT code, r²SCAN single point with electric field gradients on a coarser k-mesh as a check (8 atoms, 1,620 k-points): 94 s on 4 vCPUs (Intel Xeon).", "Our DFT code, r²SCAN single point (8 atoms, 720 k-points): 36 s on 4 vCPUs (AMD EPYC).", "Together these used 18 vCPU-minutes."]}}